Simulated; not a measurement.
{"formula": "CaZnO2", "space_group": "Pnma", "property": "band gap", "method": {"name": "HSE06, without phonons or spin–orbit coupling, but for the values that name the coupling", "program": "dft", "known_error": "In our tests on 31 oxides and halides of Zn, Cd, Ga, In, Ge, Sn or Sb, HSE06's gap was nearly always narrower than the measured one, by 0.55 eV on average."}, "notes": ["HSE06's band edges were sought on its k-mesh, at points where the ground state's bands lie at or near their edges, and where its own levels pointed to a narrower gap. So a place that symmetry doesn't fix is usually taken from those bands, and is only rough.", "Coordinates of k are in the reciprocal axes of the conventional cell."], "values": {"band_gap_eV": 3.76, "gap_type": "indirect", "valence_top_at": "near k = (0, 0.29, 0)", "conduction_bottom_at": "Γ", "least_direct_gap_eV": 3.8, "least_direct_gap_at": "Γ", "band_gap_with_spin_orbit_eV": 3.76}, "structure": {"cell": {"a": 5.58, "b": 3.183, "c": 10.71}, "sites": [["Ca", "4c", 0.126, 0.25, 0.1416], ["Zn", "4c", 0.3699, 0.25, 0.8886], ["O", "4c", 0.1077, 0.25, 0.7446], ["O", "4c", 0.2472, 0.25, 0.4802]], "relaxed_in": "r²SCAN", "starting_structure": "a calculated one from the Alexandria database"}, "ground_state": {"method": "r²SCAN", "program": "dft", "energy_above_hull_meV_per_atom": 34, "band_gap_eV": 2.69, "magnetic_order": "none"}, "notes_on_the_results": {"notes": ["Spin–orbit coupling doesn't change the gap in r²SCAN on this structure, and so is taken not to change HSE06's."]}, "run_times": {"this_property": ["HSE06 single point with band energies (16 atoms, 48 k-points, bands at 1 k-point): 38 s on 16 vCPUs (AMD EPYC).", "r²SCAN+SOC single point with band energies (16 atoms, 60 k-points, with a search for the band edges): 1.7 min on 16 vCPUs (AMD EPYC).", "Together these used 37 vCPU-minutes.", "Of these, the runs added for a study of the band edges with spin–orbit coupling used 27 vCPU-minutes."]}}